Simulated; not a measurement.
{"formula": "HfRuSb", "space_group": "F-43m", "property": "electron–phonon coupling and superconductivity", "method": {"name": "Harmonic phonons and their coupling to the electrons by linear response in PBEsol, with spin–orbit coupling, and then the isotropic Eliashberg equations, with an assumed μ* of 0.13, the conventional value (arXiv:cond-mat/9604124), which we take at the phonons' root mean square energy", "program": "dft", "known_error": "In our tests on 11 heavy superconductors it gave 0.4 to 3.4 times the measured transition temperatures, and typically 0.8 times."}, "notes": ["The mesh of phonons stands for a supercell 13 Å wide. The electrons' smearing of 0.4 eV, with which the phonons were calculated, can hide a weak charge-density wave. For the sums over the Fermi surface, the phonons and their coupling were interpolated onto a much denser mesh.", "Spin fluctuations are left out, and if they are strong here they would lower the transition, or remove it.", "Our own script gets the gap at 0 K, which is Δ and not 2Δ, from the isotropic transition by Mitrović's fit, the coherence length from that gap, and the penetration depth from λ and the plasma energy, as means over directions for a crystal without defects.", "It's in PBEsol since we don't run r²SCAN's linear response with spin–orbit coupling."], "caution": "Some of these results are doubtful; see the notes after them.", "values": {"electron_phonon_coupling_lambda": 0.62, "lambda_by_the_element_that_moves": {"Hf": 0.24, "Ru": 0.2, "Sb": 0.18}, "three_lowest_branches_share_of_lambda_percent": 45, "most_strongly_coupled_share_of_the_zone_that_gives_half_of_lambda_percent": 41, "superconducting_temperature_K": 2.6, "superconducting_temperature_at_other_mu_star_K": {"0.10": 3.7, "0.16": 1.6}, "superconducting_temperature_anisotropic_K": 2.6, "superconducting_temperature_by_mcmillans_formula_K": 2.9, "superconducting_temperature_by_allen_and_dynes_formula_K": 2.9, "superconducting_gap_meV": 0.39, "gap_spread_percent": 19, "london_penetration_depth_nm": 62, "coherence_length_nm": 110, "sommerfeld_coefficient_with_phonon_enhancement_mJ_per_K2_per_mol_of_formula_units": 13, "states_of_both_spins_at_fermi_level_per_eV_per_atom": 1.13, "plasma_energy_eV": 4.0, "root_mean_square_fermi_speed_1e6_m_per_s": 0.33, "coupling_weighted_logarithmic_mean_phonon_energy_meV": 14, "coupling_weighted_root_mean_square_phonon_energy_meV": 16, "lambda_times_mean_square_phonon_energy_meV2": 170, "phonon_energy_below_which_half_of_lambda_lies_meV": 16, "highest_phonon_energy_meV": 26}, "structure": {"cell": {"a": 6.283}, "sites": [["Hf", "4a", 0, 0, 0], ["Ru", "4c", 0.25, 0.25, 0.25], ["Sb", "4b", 0.5, 0.5, 0.5]], "relaxed_in": "r²SCAN", "starting_structure": "a calculated one from the Materials Project"}, "ground_state": {"method": "r²SCAN", "program": "dft", "energy_above_hull_meV_per_atom": 58, "magnetic_order": "none"}, "notes_on_the_results": {"notes": ["The values aren't for the structure given, but for the one to which it relaxes again in PBEsol without spin–orbit coupling, where its volume is 1.7% smaller.", "The anisotropic transition temperature is from equations that let the gap vary over the Fermi surface, and follow the density of states away from the Fermi level. At a quarter of that temperature, the middle 90% of the states at the Fermi level have gaps of 0.36 to 0.44 meV, a spread of 19% of their mean.", "With an eighth of the points on the mesh for the Fermi surface, λ comes out within 1%, and the transition within 0.1 K. The full mesh's density of states is within 3% of the converged one. The phonons' own mesh wasn't refined. The phonons were calculated directly at none of the wavevectors that would double the primitive cell, so an instability there could be missed."]}, "run_times": {"this_property": ["PBEsol single point (3 atoms, 5×5×5 k-mesh): 5 s on 4 vCPUs (AMD EPYC).", "PBEsol relaxation, 2 runs (3 atoms): 7 s (9×9×9 k-mesh, 5 steps) and 15 s (15×15×15 k-mesh, 3 steps) on 4 vCPUs (AMD EPYC).", "PBEsol+SOC DFPT electron–phonon coupling with its ground state, Boltzmann resistivity and Eliashberg equations (3 atoms, 9×9×9 k-mesh, 3×3×3 q-mesh, 22×22×22 fine k- and q-mesh): 5.6 min on 60 vCPUs (AMD EPYC).", "Together these used 5.6 vCPU-hours."]}}